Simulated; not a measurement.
{"formula": "Sr2CaSbO6", "space_group": "C2/m", "property": "magnetic moments under pressure", "method": {"name": "r²SCAN, from cells of slightly less and more volume with the shape and atoms relaxed, at 0 K", "program": "dft", "known_error": "In our tests of r²SCAN on three strongly magnetic metals, the net moment's fall with pressure was within 12% of the measured one in two of them, but three times too small in YFe₂, and in 29 crystals whose d ln m/d ln V was 1 or more, another meta-GGA found no magnetic order in half, and typically differed by a factor of two in the rest."}, "notes": ["The values leave out spin–orbit coupling.", "The remaining notes are on the crystal's structure and ground state.", "r²SCAN can give a metal moments that are too large, or that the real one lacks, and can choose the wrong order."], "caution": "Some of these results are doubtful; see the notes after them.", "values": {"log_moment_slope_with_log_volume": 0.19, "hydrostatic_bulk_modulus_GPa": 110}, "structure": {"cell": {"a": 10.11, "b": 5.859, "c": 5.907, "beta": 124.85}, "sites": [["Sr", "4i", 0.2464, 0, 0.7328], ["Ca", "2a", 0, 0, 0], ["Sb", "2d", 0, 0.5, 0.5], ["O", "4i", 0.271, 0, 0.1806], ["O", "8j", 0.0508, 0.2639, 0.3218]], "relaxed_in": "r²SCAN", "starting_structure": "a calculated one from the Open Quantum Materials Database"}, "ground_state": {"method": "r²SCAN", "program": "dft", "energy_above_hull_meV_per_atom": 55, "magnetic_order": "ferromagnetic"}, "notes_on_the_results": {"notes": ["With 2% less and more volume (steps of 0.02 in ln V), and the shape and atoms relaxed, in the same magnetic order, the pressure changes by +2.30 and −2.09 GPa, which is a bulk modulus of 110 GPa. Each 1% of volume changes a by 0.30%, b by 0.47% and c by 0.17%, and the angles too.", "The integral of the spin density's size, which is 0.11 μB per atom, changes by −0.37% when squeezed and by +0.39% when stretched, so d ln m/d ln V is 0.19. The net moment doesn't change.", "Its elastic constants didn't settle whether the structure is mechanically stable, and these results are for it with its symmetry kept.", "The remaining notes are on the crystal's structure and ground state.", "Another structure of this formula, one from the Materials Project in space group P2_1/c, lies 10 meV per atom below the crystal.", "The crystal's carriers and moments are those of holes in its anions' p bands. A functional without exact exchange spreads such holes too far, and so can a hybrid on the same symmetric structure. A real crystal would probably trap them, on single anions or in bonds between two, and not be a magnetic metal."]}, "run_times": {"this_property": ["r²SCAN relaxation in a fixed cell, 9 runs (10 atoms, 576 k-points, spin-polarised): from 17 s (2 steps) to 88 s (4 steps) on 16 vCPUs, summing to 5.0 min."]}}